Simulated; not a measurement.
{"formula": "Er3Os", "space_group": "Pnma", "property": "relaxed structure and formation energy", "method": {"name": "r²SCAN", "program": "our DFT code", "known_error": "On compounds of trivalent lanthanides with 4f in the core in our tests, it missed measured volumes by 1.5% and five formation enthalpies by 0.1 eV per atom on average. Its competing phases and elements may have used one too. Put on one zero, their energies agreed within 0.13 meV per atom in nine of ten, but about one magnetic run in fifty ended in another state."}, "notes": ["A learned potential took the relaxation's first steps, and DFT finished it. No distortion of lower symmetry was looked for, except any that an order of spins or orbitals brings, so the crystal may be unstable against one.", "The values with spin–orbit coupling rest on a further run, with no atom moved. All the others leave it out. In our tests on six compounds, our DFT code and VASP differed by 0.01 eV per atom on average in the coupling's effect on the formation energy. The coupling's change in the states at the Fermi level is from a coarse mesh of k-points, which in our tests left it up to 0.06 per eV per atom off.", "The hull is built from a list of measured and predicted phases of these elements, in the same method. Most of those were relaxed by a learned potential and then loosely by DFT, which in a few left the potential's cell as it was.", "The states at the Fermi level are averaged over about 0.1 eV.", "A label such as Er1 counts that element's sites, in the structure's order.", "Our list of phases has no other structure of this formula, so none was compared.", "Er is calculated as trivalent, with its 4f electrons held in the core, so their moment and levels are left out. Its PAW file is pslibrary's, regenerated with an added f projector that was set by agreement with VASP.", "Its values with spin–orbit coupling are our DFT code's without it, plus the changes that VASP finds in r²SCAN, since our DFT code can't add it with our PAW files that hold 4f electrons in the core."], "structure": {"cell": {"a": 7.306, "b": 8.899, "c": 6.245}, "sites": [["Er", "4c", 0.0411, 0.25, 0.1271], ["Er", "8d", 0.1739, 0.0628, 0.6686], ["Os", "4c", 0.3835, 0.25, 0.9643]], "relaxed_in": "r²SCAN", "before_relaxation": {"source": "a calculated one from the Materials Project", "space_group": "Pnma", "cell": {"a": 7.329, "b": 8.99, "c": 6.237}, "sites": [["Er", "4c", 0.0365, 0.25, 0.1308], ["Er", "8d", 0.1765, 0.0623, 0.6674], ["Os", "4c", 0.3825, 0.25, 0.9568]]}}, "values": {"formation_energy_eV_per_atom": -0.318, "energy_above_hull_meV_per_atom": 0, "band_gap_eV": 0.0, "states_at_fermi_level_per_eV_per_atom": null, "unenhanced_sommerfeld_coefficient_mJ_per_K2_per_mol_of_atoms": null, "density_g_per_cm3": 11.32, "volume_Å3_per_atom": 25.38, "magnetic_order_without_4f_moments": null, "formation_energy_with_spin_orbit_eV_per_atom": -0.331, "band_gap_with_spin_orbit_eV": 0.0, "states_at_fermi_level_with_spin_orbit_per_eV_per_atom": null, "dimensions_of_bonding": 3, "is_polar": false, "nearest_neighbours_Å": {"Er–Os": 2.7}, "neighbours": {"Er1": "2 Os at 2.70 and 2.80 Å (136° apart) and 8 Er at 3.44 to 3.66 Å", "Er2": "3 Os (1 at 2.82, 1 at 2.92 and 1 at 3.09 Å) and 8 Er at 3.33 to 3.66 Å", "Os": "8 Er at 2.70 to 3.09 Å"}, "lowest_mixture_of_other_formulas": [{"formula": "Er5Os2", "space_group": "C2/c", "share_of_atoms": 0.875, "formation_energy_eV_per_atom": -0.338, "structure_is_by_analogy": true}, {"formula": "Er", "share_of_atoms": 0.125}], "energy_above_that_mixture_meV_per_atom": -22}, "notes_on_the_results": {"notes": ["The formation energy is relative to hcp Er (with weak ferromagnetic 5d moments in r²SCAN; another order or stacking of that metal may lie slightly lower) and hcp Os.", "The relaxed crystal is itself among the listed phases, one from the Materials Project, and the Materials Project or the COD lists a sample in its space group.", "Formation energies here have false steps from one lanthanide to the next. The energy above the hull mostly cancels these steps. These calculations overstate the lanthanides' contraction. In our r²SCAN tests against measured cells, insulators' volumes were typically 2% too large with Pr or Nd and 1 to 2% too small with Dy to Tm, against 0.5% too large with Y, La or Lu.", "No lower state came from starting with parallel spins.", "In r²SCAN the crystal came out without moments, but a metal with much Er can have a lower state with weak 5d moments, as the element has. Its formation energy, and any height above the hull, would then be slightly too high."]}, "run_times": {"relaxation_and_ground_state": ["Our DFT code, r²SCAN single point, 2 runs (16 atoms): 20 s (80 k-points, light settings) and 47 s (24 k-points, spin-polarised) on 4 vCPUs (AMD EPYC).", "Our DFT code, r²SCAN single point, 3 runs (16 atoms): from 13 s (80 k-points, spin-polarised, light settings) to 20 s (240 k-points) on 16 vCPUs (AMD EPYC), summing to 49 s.", "Our DFT code, r²SCAN relaxation (16 atoms, 96 k-points, 5 steps): 16 s on 16 vCPUs (AMD EPYC).", "Our DFT code, r²SCAN single point with band energies (16 atoms, 120 k-points, bands at 135 k-points): 28 s on 16 vCPUs (AMD EPYC)."]}}